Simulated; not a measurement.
{"material": "LaPd₅ on GaN(0001)", "family": "contacts to nitride semiconductors", "design": {"semiconductor": "GaN", "face": "(0001)", "contact": "LaPd5"}, "name": "LaPd₅ on GaN(0001)", "semiconductor": "GaN", "semiconductor_face": "(0001)", "contact": "LaPd5", "contact_structure": "relaxed from COD 1522597", "contact_space_group": "P6/mmm", "spin": "none, so any magnetic order is left out", "terminating_element": null, "segregated_element": null, "method": "Periodic cells of alternating semiconductor and contact, each with two interfaces and its own orientation of the contact, which takes the strain. The learned potential PET-MAD chose each cell's endings and arrangement. Our DFT code then relaxed all but the semiconductor's middle in r²SCAN (PAW, 480 eV). A barrier joins r²SCAN's Fermi level to the bulk's HSE06 band edges through the electrostatic potential in that middle, with spin–orbit coupling in the valence edge. It is the named face's, and the interface energy is the mean of that face's and the opposite one's. The interface energy is against the bulk semiconductor and the strained contact, whose strain energy is the learned potential's, at the chemical potentials given, which are in the middle of any range that is left free, and against the pure element for any added atoms. That with no reservoir has each cell at the potentials that favour it least, of those that the two crystals allow. A relaxation has settled once its forces are under 0.12 eV/Å and the next step promises under 0.03 eV, or once they are under 0.35 eV/Å and two steps have gained under 0.03 eV.", "check_against_measurements": {"summary": "This method failed its comparison with measurements on such contacts. Against published electron barriers of 13 contacts on GaN and AlN, it was 1.16 eV off (root mean square), though studies of n-type and p-type layers differ by more than that among themselves. Within one study, the difference between two contacts was 1.00 eV off, which is worse than the 0.42 eV of predicting none. AlGaN₂, BN, most compounds and interface energies are unchecked. That comparison came before the search was made to favour stoichiometric faces, and a rerun of most of its cases was still worse than predicting none. The calculated gaps of GaN and AlN are 3.15 and 5.61 eV, against a measured 3.43 (Liu et al., MRS Proceedings) and 6.02 (Physical Review B 82, 075208, 2010). So these values are this method's, and aren't known to be a real contact's.", "properties": {}}, "notes": ["on this polar face the barrier is rough, as the potential's slope in the semiconductor's middle is followed in a straight line to the face", "every interface is clean and at 0 K; the search lets the outer 3 to 4 Å of each crystal mix, which for a reactive metal can take up most or all of the contact, as that may be only 11 Å thick", "the search is short and can miss the lowest arrangement, and the barriers have no image lowering or band bending", "the k-mesh is shifted to leave out the zone's centre, so states at a band's very edge aren't sampled; a negative barrier means that the Fermi level lies in the band, and its size is rough", "VASP supplied the band edges' small steps from the k-mesh to the true extrema, and the spin–orbit shift", "in choosing the cells, any more or less N than a stoichiometric face has was priced at whichever end of the semiconductor's range of chemical potentials favours it least", "the search could add or remove outer atoms, so the element that meets the contact needn't be the one that usually ends this face"], "caution": "Some of these results are doubtful; see the notes after them.", "electron_barrier_eV": 0.7, "hole_barrier_eV": 2.45, "hse06_band_gap_eV": 3.15, "interface_energy_J_per_m2": 0.86, "interface_energy_with_no_reservoir_J_per_m2": 1.6, "values_are": "means over the cells", "cells_without_a_result": 0, "barrier_standard_error_eV": 0.47, "barrier_standard_error_is": "from these cells' scatter", "chemical_potentials_against_the_elements_eV": {"Ga": -0.65, "N": -0.65, "La": -1.82, "Pd": -0.36}, "cells": [{"contact_face": "(0001)", "contact_strains_percent": [3.4, 3.4], "area_angstrom2": 26.4, "formula": "Ga27La5N27Pd18", "electron_barrier_eV": 0.23, "hole_barrier_eV": 2.92, "interface_energy_J_per_m2": 0.92, "rough_electron_barrier_at_the_opposite_face_eV": 2.45, "k_mesh": [6, 6, 1], "largest_force_eV_per_angstrom": 0.069, "relaxation_settled": true, "thickest_mixed_layer_angstrom": 0.0, "contact_atoms": 23, "contact_atoms_over_3.6_angstrom_from_the_semiconductors": 16, "structure_from_the_learned_potential": {"lattice_angstrom": [[0.0, 5.523, 0.0], [-4.783, -2.761, 0.0], [1.477, 1.683, 39.768]], "species": ["Pd", "Pd", "Pd", "La", "Pd", "Pd", "N", "N", "N", "Ga", "Ga", "Ga", "N", "N", "N", "Ga", "Ga", "Ga", "N", "N", "N", "Ga", "Ga", "Ga", "N", "N", "N", "Ga", "Ga", "Ga", "N", "N", "N", "Ga", "Ga", "Ga", "N", "N", "N", "Ga", "Ga", "Ga", "N", "N", "N", "Ga", "Ga", "Ga", "N", "N", "N", "Ga", "Ga", "Ga", "Ga", "N", "N", "N", "Ga", "Ga", "La", "Pd", "Pd", "Pd", "Pd", "Pd", "Pd", "La", "La", "Pd", "Pd", "Pd", "Pd", "Pd", "La", "Pd", "Pd"], "cartesian_positions_angstrom": [[-3.976, -1.388, -14.994], [-1.584, -0.018, -14.89], [-3.969, 1.376, -14.986], [-1.588, 2.755, -13.001], [-4.697, -2.761, -12.719], [-3.262, -0.009, -12.719], [-1.591, 2.759, -10.66], [-4.78, 2.76, -10.643], [-3.184, -0.001, -10.644], [-3.181, 1.842, -10.055], [0.0, 1.842, -10.056], [-1.59, 4.597, -10.06], [-3.189, 1.838, -8.087], [-4.776, -0.922, -8.087], [-1.591, -0.917, -8.09], [-1.591, 2.762, -7.473], [-3.185, -0.0, -7.465], [-4.78, 2.761, -7.465], [-3.187, 0.001, -5.503], [0.001, 0.001, -5.503], [-1.593, 2.762, -5.506], [0.001, 1.843, -4.876], [-1.592, -0.921, -4.876], [-3.186, 1.843, -4.876], [0.0, 1.841, -2.917], [-1.594, -0.92, -2.917], [-3.188, 1.841, -2.917], [-3.188, 0.0, -2.277], [0.0, 0.0, -2.277], [-1.594, 2.761, -2.277], [-3.188, 0.0, -0.32], [0.0, 0.0, -0.32], [-1.594, 2.761, -0.32], [0.0, 1.841, 0.32], [-1.594, -0.92, 0.32], [-3.188, 1.841, 0.32], [0.0, 1.841, 2.277], [-1.594, -0.92, 2.277], [-3.188, 1.841, 2.277], [-3.188, 0.0, 2.917], [0.0, 0.0, 2.917], [-1.594, 2.761, 2.917], [-3.189, 0.009, 4.886], [0.006, -0.006, 4.889], [-1.604, 2.756, 4.888], [-0.0, 1.841, 5.472], [-1.597, -0.921, 5.474], [-3.189, 1.84, 5.535], [0.002, 1.839, 7.429], [-1.598, -0.922, 7.432], [-3.19, 1.838, 7.576], [-3.19, -0.078, 8.088], [-1.527, 2.797, 8.078], [-0.069, 0.037, 8.076], [-3.192, 1.848, 10.069], [-1.555, 2.776, 10.061], [-3.194, -0.039, 10.083], [-0.046, 0.018, 10.057], [-1.598, -0.937, 10.92], [-0.004, 1.821, 10.948], [-3.202, 1.664, 13.123], [-0.802, 3.073, 13.173], [-3.195, -1.106, 13.205], [-0.833, 0.31, 13.166], [-2.378, 3.078, 15.726], [-0.01, 4.453, 15.655], [-2.39, 0.287, 15.73], [-0.012, 1.681, 15.992], [-0.099, 4.437, 18.789], [-2.061, 1.679, 18.129], [-2.917, 4.442, 18.154], [-2.493, 5.821, 20.477], [-0.103, 7.196, 20.22], [-2.491, 3.056, 20.471], [-0.118, 4.442, 22.762], [-1.577, 1.687, 22.604], [-3.427, 4.431, 22.604]]}, "structure_relaxed_in_r2scan": {"lattice_angstrom": [[0.0, 5.523, 0.0], [-4.783, -2.761, 0.0], [1.467, 1.741, 39.977]], "species": ["Pd", "Pd", "Pd", "La", "Pd", "Pd", "N", "N", "N", "Ga", "Ga", "Ga", "N", "N", "N", "Ga", "Ga", "Ga", "N", "N", "N", "Ga", "Ga", "Ga", "N", "N", "N", "Ga", "Ga", "Ga", "N", "N", "N", "Ga", "Ga", "Ga", "N", "N", "N", "Ga", "Ga", "Ga", "N", "N", "N", "Ga", "Ga", "Ga", "N", "N", "N", "Ga", "Ga", "Ga", "Ga", "N", "N", "N", "Ga", "Ga", "La", "Pd", "Pd", "Pd", "Pd", "Pd", "Pd", "La", "La", "Pd", "Pd", "Pd", "Pd", "Pd", "La", "Pd", "Pd"], "cartesian_positions_angstrom": [[-3.988, -1.379, -14.992], [-1.587, -0.021, -14.828], [-3.967, 1.383, -14.984], [-1.586, 2.754, -12.99], [-4.627, -2.749, -12.735], [-3.33, -0.012, -12.734], [-1.593, 2.759, -10.684], [-4.782, 2.759, -10.654], [-3.189, -0.003, -10.652], [-3.19, 1.836, -10.055], [0.003, 1.836, -10.053], [-1.594, 4.606, -10.06], [-3.188, 1.841, -8.086], [-4.783, -0.92, -8.085], [-1.594, -0.92, -8.089], [-1.594, 2.762, -7.466], [-3.188, -0.0, -7.465], [-4.783, 2.761, -7.464], [-3.188, -0.0, -5.501], [-0.0, -0.0, -5.501], [-1.594, 2.762, -5.502], [0.0, 1.841, -4.879], [-1.594, -0.921, -4.878], [-3.188, 1.841, -4.879], [0.0, 1.841, -2.917], [-1.594, -0.92, -2.917], [-3.188, 1.841, -2.917], [-3.188, 0.0, -2.277], [0.0, 0.0, -2.277], [-1.594, 2.761, -2.277], [-3.188, 0.0, -0.32], [0.0, 0.0, -0.32], [-1.594, 2.761, -0.32], [0.0, 1.841, 0.32], [-1.594, -0.92, 0.32], [-3.188, 1.841, 0.32], [0.0, 1.841, 2.277], [-1.594, -0.92, 2.277], [-3.188, 1.841, 2.277], [-3.188, 0.0, 2.917], [0.0, 0.0, 2.917], [-1.594, 2.761, 2.917], [-3.187, -0.005, 4.877], [0.007, -0.014, 4.88], [-1.6, 2.747, 4.878], [0.001, 1.832, 5.48], [-1.594, -0.933, 5.48], [-3.186, 1.827, 5.52], [0.003, 1.827, 7.432], [-1.595, -0.942, 7.432], [-3.185, 1.817, 7.511], [-3.184, -0.074, 8.089], [-1.551, 2.765, 8.084], [-0.042, 0.006, 8.067], [-3.201, 1.81, 10.219], [-1.568, 2.746, 10.054], [-3.179, -0.074, 10.069], [-0.033, -0.004, 10.022], [-1.577, -0.955, 10.925], [0.013, 1.806, 10.89], [-2.989, 1.751, 13.476], [-0.57, 3.154, 13.017], [-2.926, -1.02, 13.416], [-0.596, 0.401, 13.014], [-2.588, 3.102, 16.177], [-0.3, 4.503, 15.62], [-2.591, 0.368, 16.158], [-0.149, 1.741, 16.019], [-0.107, 4.493, 18.918], [-1.97, 1.712, 18.466], [-3.07, 4.491, 18.489], [-2.407, 5.825, 20.754], [-0.11, 7.343, 20.524], [-2.575, 3.065, 20.746], [-0.115, 4.5, 22.989], [-1.544, 1.754, 22.854], [-3.47, 4.494, 22.85]]}}, {"contact_face": "(10-10)", "contact_strains_percent": [7.0, 3.4], "area_angstrom2": 52.8, "formula": "Ga54La9N54Pd32", "electron_barrier_eV": 1.17, "hole_barrier_eV": 1.98, "interface_energy_J_per_m2": 0.79, "rough_electron_barrier_at_the_opposite_face_eV": 1.61, "k_mesh": [6, 4, 1], "largest_force_eV_per_angstrom": 0.092, "relaxation_settled": true, "thickest_mixed_layer_angstrom": 0.0, "contact_atoms": 41, "contact_atoms_over_3.6_angstrom_from_the_semiconductors": 31, "structure_from_the_learned_potential": {"lattice_angstrom": [[0.0, 5.523, 0.0], [-9.565, 0.0, 0.0], [-1.689, -0.13, 39.143]], "species": ["Pd", "Pd", "Pd", "Pd", "Pd", "Pd", "Pd", "Pd", "La", "La", "Pd", "La", "N", "N", "N", "N", "N", "N", "Ga", "Ga", "Ga", "Ga", "Ga", "Ga", "N", "N", "N", "N", "N", "N", "Ga", "Ga", "Ga", "Ga", "Ga", "Ga", "N", "N", "N", "N", "N", "N", "Ga", "Ga", "Ga", "Ga", "Ga", "Ga", "N", "N", "N", "N", "N", "N", "Ga", "Ga", "Ga", "Ga", "Ga", "Ga", "N", "N", "N", "N", "N", "N", "Ga", "Ga", "Ga", "Ga", "Ga", "Ga", "N", "N", "N", "N", "N", "N", "Ga", "Ga", "Ga", "Ga", "Ga", "Ga", "N", "N", "N", "N", "N", "N", "Ga", "Ga", "Ga", "Ga", "Ga", "Ga", "N", "Ga", "N", "Ga", "N", "N", "N", "N", "Ga", "Ga", "Ga", "Ga", "N", "Ga", "N", "Ga", "N", "N", "Ga", "Ga", "Ga", "N", "Ga", "N", "Pd", "Pd", "Pd", "La", "La", "Pd", "Pd", "Pd", "Pd", "Pd", "Pd", "Pd", "Pd", "La", "La", "Pd", "Pd", "Pd", "Pd", "Pd", "Pd", "Pd", "Pd", "Pd", "Pd", "La", "La", "Pd", "Pd"], "cartesian_positions_angstrom": [[-8.776, 0.734, -15.831], [-4.014, 0.725, -15.821], [-1.614, 2.246, -15.28], [-6.401, 4.849, -15.055], [-6.398, 2.089, -14.864], [-1.61, 4.985, -14.803], [-8.826, 3.594, -14.456], [-3.962, 3.595, -14.461], [-9.159, 0.915, -12.943], [-3.615, 0.918, -12.932], [-1.609, 3.095, -12.767], [-6.381, 3.646, -12.443], [-6.373, 5.457, -10.777], [-4.795, 2.719, -10.767], [-7.953, 2.722, -10.763], [-9.548, 0.051, -10.705], [-3.199, 0.05, -10.704], [-1.591, 2.79, -10.661], [-1.59, 4.656, -10.124], [-4.729, 4.59, -10.04], [-8.018, 4.592, -10.037], [-6.374, 1.748, -10.044], [-9.562, 1.884, -10.009], [-3.183, 1.884, -10.008], [-1.592, 4.616, -8.122], [-4.778, 4.594, -8.098], [-7.971, 4.595, -8.098], [-6.374, 1.822, -8.099], [-9.562, 1.853, -8.073], [-3.186, 1.853, -8.072], [-1.592, 2.788, -7.459], [-3.176, 0.001, -7.468], [-0.007, 0.002, -7.468], [-7.962, 2.756, -7.455], [-4.786, 2.756, -7.454], [-6.374, 5.508, -7.458], [-6.375, -0.003, -5.508], [-7.966, 2.761, -5.505], [-3.188, 0.0, -5.511], [-4.785, 2.76, -5.505], [0.002, 0.0, -5.511], [-1.593, 2.766, -5.505], [-7.971, 4.602, -4.869], [0.001, 1.842, -4.871], [-4.779, 4.602, -4.869], [-6.375, 1.838, -4.867], [-1.593, 4.606, -4.868], [-3.186, 1.842, -4.871], [-7.971, 4.602, -2.917], [0.0, 1.841, -2.917], [-4.783, 4.602, -2.917], [-6.377, 1.841, -2.917], [-1.594, 4.602, -2.917], [-3.188, 1.841, -2.917], [-6.377, 0.0, -2.277], [-7.971, 2.761, -2.277], [-3.188, 0.0, -2.277], [-4.783, 2.761, -2.277], [0.0, 0.0, -2.277], [-1.594, 2.761, -2.277], [-6.377, 0.0, -0.32], [-7.971, 2.761, -0.32], [-3.188, 0.0, -0.32], [-4.783, 2.761, -0.32], [0.0, 0.0, -0.32], [-1.594, 2.761, -0.32], [-7.971, 4.602, 0.32], [0.0, 1.841, 0.32], [-4.783, 4.602, 0.32], [-6.377, 1.841, 0.32], [-1.594, 4.602, 0.32], [-3.188, 1.841, 0.32], [-7.971, 4.602, 2.277], [0.0, 1.841, 2.277], [-4.783, 4.602, 2.277], [-6.377, 1.841, 2.277], [-1.594, 4.602, 2.277], [-3.188, 1.841, 2.277], [-6.377, 0.0, 2.917], [-7.971, 2.761, 2.917], [-3.188, 0.0, 2.917], [-4.783, 2.761, 2.917], [0.0, 0.0, 2.917], [-1.594, 2.761, 2.917], [-6.368, 0.001, 4.872], [-7.975, 2.757, 4.881], [-3.189, 0.004, 4.894], [-4.776, 2.759, 4.876], [-0.009, 0.001, 4.87], [-1.605, 2.757, 4.872], [-7.972, 4.613, 5.479], [-0.018, 1.841, 5.501], [-4.782, 4.593, 5.509], [-6.365, 1.842, 5.495], [-1.593, 4.589, 5.506], [-3.189, 1.849, 5.532], [-6.358, 1.844, 7.46], [-4.796, 2.761, 8.161], [-3.193, 1.859, 7.523], [-1.594, 2.762, 8.188], [-1.589, 4.57, 7.466], [-7.973, 4.626, 7.424], [-0.033, 1.843, 7.462], [-4.782, 4.582, 7.478], [-3.172, -0.012, 8.055], [-7.98, 2.776, 7.989], [-6.377, -0.002, 8.062], [-9.577, 5.519, 8.073], [-3.138, -0.032, 9.974], [0.13, 1.815, 10.684], [-7.98, 2.803, 9.899], [-4.738, 4.705, 10.707], [-6.362, -0.008, 10.024], [-9.582, 5.518, 10.013], [-7.986, 4.613, 10.662], [-1.577, 4.654, 10.875], [-6.542, 1.802, 10.688], [-1.582, 2.736, 10.278], [-3.217, 1.739, 10.792], [-4.84, 2.763, 10.271], [-8.008, 0.774, 12.716], [-3.559, 0.186, 12.828], [-8.147, 3.477, 12.86], [-1.251, 2.162, 13.622], [-5.286, 2.856, 13.442], [-0.907, 4.932, 13.395], [-5.816, 0.166, 14.346], [-3.242, 4.304, 15.067], [-7.989, 1.973, 15.248], [-3.468, 1.467, 15.367], [-8.269, 4.823, 15.188], [-0.888, 3.351, 16.098], [-5.707, 3.494, 16.151], [-0.867, 0.573, 17.458], [-5.9, 0.682, 17.463], [-8.091, 3.464, 17.457], [-3.29, 3.125, 17.456], [-0.919, 3.34, 18.938], [-5.679, 3.395, 18.965], [-8.099, 4.705, 19.769], [-3.286, 4.821, 19.483], [-8.082, 1.939, 19.583], [-3.308, 2.05, 19.845], [-0.917, 0.603, 20.358], [-5.682, 0.587, 20.374], [-0.856, 3.36, 21.821], [-5.8, 3.347, 21.823], [-8.082, 0.732, 21.901], [-3.3, 0.345, 21.884]]}, "structure_relaxed_in_r2scan": {"lattice_angstrom": [[0.0, 5.523, 0.0], [-9.565, 0.0, 0.0], [-1.65, -0.177, 39.072]], "species": ["Pd", "Pd", "Pd", "Pd", "Pd", "Pd", "Pd", "Pd", "La", "La", "Pd", "La", "N", "N", "N", "N", "N", "N", "Ga", "Ga", "Ga", "Ga", "Ga", "Ga", "N", "N", "N", "N", "N", "N", "Ga", "Ga", "Ga", "Ga", "Ga", "Ga", "N", "N", "N", "N", "N", "N", "Ga", "Ga", "Ga", "Ga", "Ga", "Ga", "N", "N", "N", "N", "N", "N", "Ga", "Ga", "Ga", "Ga", "Ga", "Ga", "N", "N", "N", "N", "N", "N", "Ga", "Ga", "Ga", "Ga", "Ga", "Ga", "N", "N", "N", "N", "N", "N", "Ga", "Ga", "Ga", "Ga", "Ga", "Ga", "N", "N", "N", "N", "N", "N", "Ga", "Ga", "Ga", "Ga", "Ga", "Ga", "N", "Ga", "N", "Ga", "N", "N", "N", "N", "Ga", "Ga", "Ga", "Ga", "N", "Ga", "N", "Ga", "N", "N", "Ga", "Ga", "Ga", "N", "Ga", "N", "Pd", "Pd", "Pd", "La", "La", "Pd", "Pd", "Pd", "Pd", "Pd", "Pd", "Pd", "Pd", "La", "La", "Pd", "Pd", "Pd", "Pd", "Pd", "Pd", "Pd", "Pd", "Pd", "Pd", "La", "La", "Pd", "Pd"], "cartesian_positions_angstrom": [[-8.791, 0.703, -15.848], [-4.029, 0.71, -15.842], [-1.616, 2.224, -15.37], [-6.406, 4.804, -15.052], [-6.401, 2.027, -14.75], [-1.613, 4.968, -14.762], [-8.851, 3.544, -14.418], [-3.934, 3.55, -14.424], [-9.164, 0.875, -12.961], [-3.604, 0.88, -12.955], [-1.607, 3.021, -12.774], [-6.378, 3.644, -12.456], [-6.375, 5.457, -10.77], [-4.802, 2.727, -10.76], [-7.949, 2.728, -10.759], [-9.547, 0.057, -10.712], [-3.204, 0.056, -10.712], [-1.593, 2.786, -10.651], [-1.593, 4.655, -10.144], [-4.734, 4.592, -10.042], [-8.017, 4.593, -10.042], [-6.376, 1.75, -10.049], [-9.565, 1.891, -10.018], [-3.186, 1.89, -10.017], [-1.593, 4.618, -8.127], [-4.779, 4.595, -8.094], [-7.973, 4.596, -8.094], [-6.376, 1.824, -8.096], [-9.561, 1.853, -8.072], [-3.19, 1.853, -8.071], [-1.593, 2.788, -7.468], [-3.177, 0.002, -7.472], [-0.01, 0.002, -7.472], [-7.964, 2.756, -7.457], [-4.788, 2.756, -7.457], [-6.376, 5.509, -7.461], [-6.376, -0.003, -5.506], [-7.967, 2.761, -5.503], [-3.188, 0.0, -5.51], [-4.786, 2.761, -5.503], [0.001, 0.0, -5.51], [-1.594, 2.767, -5.507], [-7.973, 4.603, -4.873], [-0.001, 1.842, -4.876], [-4.78, 4.603, -4.873], [-6.376, 1.839, -4.87], [-1.594, 4.605, -4.873], [-3.186, 1.842, -4.876], [-7.971, 4.602, -2.917], [0.0, 1.841, -2.917], [-4.783, 4.602, -2.917], [-6.377, 1.841, -2.917], [-1.594, 4.602, -2.917], [-3.188, 1.841, -2.917], [-6.377, 0.0, -2.277], [-7.971, 2.761, -2.277], [-3.188, 0.0, -2.277], [-4.783, 2.761, -2.277], [0.0, 0.0, -2.277], [-1.594, 2.761, -2.277], [-6.377, 0.0, -0.32], [-7.971, 2.761, -0.32], [-3.188, 0.0, -0.32], [-4.783, 2.761, -0.32], [0.0, 0.0, -0.32], [-1.594, 2.761, -0.32], [-7.971, 4.602, 0.32], [0.0, 1.841, 0.32], [-4.783, 4.602, 0.32], [-6.377, 1.841, 0.32], [-1.594, 4.602, 0.32], [-3.188, 1.841, 0.32], [-7.971, 4.602, 2.277], [0.0, 1.841, 2.277], [-4.783, 4.602, 2.277], [-6.377, 1.841, 2.277], [-1.594, 4.602, 2.277], [-3.188, 1.841, 2.277], [-6.377, 0.0, 2.917], [-7.971, 2.761, 2.917], [-3.188, 0.0, 2.917], [-4.783, 2.761, 2.917], [0.0, 0.0, 2.917], [-1.594, 2.761, 2.917], [-6.369, 0.005, 4.865], [-7.976, 2.76, 4.874], [-3.191, 0.01, 4.89], [-4.777, 2.765, 4.868], [-0.012, 0.004, 4.861], [-1.609, 2.76, 4.864], [-7.975, 4.619, 5.48], [-0.023, 1.844, 5.503], [-4.784, 4.597, 5.517], [-6.365, 1.848, 5.5], [-1.595, 4.591, 5.51], [-3.193, 1.856, 5.542], [-6.359, 1.853, 7.453], [-4.804, 2.771, 8.189], [-3.2, 1.868, 7.524], [-1.596, 2.765, 8.206], [-1.589, 4.572, 7.458], [-7.978, 4.638, 7.413], [-0.04, 1.848, 7.452], [-4.789, 4.59, 7.476], [-3.171, -0.01, 8.063], [-7.985, 2.784, 7.988], [-6.385, 0.009, 8.076], [-9.581, 5.524, 8.086], [-3.133, -0.032, 9.968], [0.134, 1.822, 10.707], [-7.992, 2.811, 9.877], [-4.746, 4.736, 10.713], [-6.376, 0.012, 10.026], [-9.589, 5.52, 10.018], [-7.994, 4.606, 10.684], [-1.579, 4.656, 10.9], [-6.57, 1.823, 10.728], [-1.59, 2.743, 10.264], [-3.226, 1.737, 10.809], [-4.845, 2.783, 10.265], [-8.014, 0.714, 12.715], [-3.527, 0.157, 12.855], [-8.111, 3.412, 12.848], [-1.179, 2.062, 13.661], [-5.281, 2.847, 13.457], [-0.927, 4.826, 13.457], [-5.81, 0.118, 14.33], [-3.233, 4.3, 15.124], [-7.948, 1.897, 15.245], [-3.549, 1.456, 15.344], [-8.238, 4.732, 15.135], [-0.877, 3.411, 16.095], [-5.678, 3.459, 16.177], [-0.822, 0.598, 17.505], [-5.96, 0.642, 17.482], [-8.078, 3.461, 17.438], [-3.264, 2.977, 17.494], [-0.904, 3.379, 18.894], [-5.64, 3.386, 18.942], [-8.075, 4.716, 19.742], [-3.274, 4.967, 19.27], [-8.075, 1.944, 19.569], [-3.276, 2.197, 20.055], [-0.901, 0.613, 20.39], [-5.648, 0.612, 20.395], [-0.826, 3.341, 21.764], [-5.846, 3.34, 21.769], [-8.063, 0.741, 21.898], [-3.288, 0.15, 21.811]]}}], "notes_on_the_results": {"notes": ["at electron barriers under 0.29 eV the Fermi level is inside r²SCAN's own conduction band, whose electrons may hold the barrier up", "the search could add or remove atoms at the chemical potentials given, as if from a reservoir, and the interface energy includes what that gained; had the two crystals been their only source, with pure elements left over, the same cells would give 1.60 J/m², or less if those elements reacted in turn"]}, "run_times": ["structure search with the learned potential PET-MAD, 2 runs (77 to 149 atoms): 342 to 541 s each on 16 vCPUs (AMD EPYC, Intel Xeon).", "r²SCAN relaxation in our DFT code, 2 runs (77 to 149 atoms): 338 to 396 s each on 16 vCPUs (Intel Xeon).", "r²SCAN single point in our DFT code (77 atoms): 455 s on 16 vCPUs (Intel Xeon).", "r²SCAN single point in our DFT code (149 atoms): 359 s on 16 vCPUs (AMD EPYC)."]}